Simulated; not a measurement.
{"formula": "TiTa3Nb3", "space_group": "P2_1/m", "property": "relaxed structure and formation energy", "method": {"name": "r²SCAN", "program": "dft", "known_error": "On alloys and other crystals with few anions or none in our tests, it missed measured formation enthalpies by 0.05 eV per atom and volumes by 1.5% on average. Its competing phases and elements may have used any of our builds. Put on one zero, their energies agreed within 0.13 meV per atom in nine of ten, but about one magnetic run in fifty ended in another state."}, "notes": ["A learned potential took the relaxation's first steps, and DFT finished it. No distortion of lower symmetry was looked for, except any that an order of spins or orbitals brings, so the crystal may be unstable against one.", "The values with spin–orbit coupling rest on a further run, with no atom moved. All the others leave it out.", "The hull is built from a list of measured and predicted phases of these elements, in the same method. Most of those were relaxed by a learned potential and then loosely by DFT, which in a few left the potential's cell as it was.", "In our tests the cohesive energies of 22 transition metals missed by 0.4 eV per atom on average, and a compound carries its elements' errors in proportion.", "The states at the Fermi level are averaged over about 0.1 eV.", "A label such as Ta1 counts that element's sites, in the structure's order.", "The formation energy is relative to ω-Ti (lower in r²SCAN than its usual form), bcc Ta and bcc Nb.", "Our list of phases has no other structure of this formula, so none was compared."], "structure": {"cell": {"a": 7.189, "b": 4.657, "c": 8.065, "beta": 111.96}, "sites": [["Ti", "2e", 0.2166, 0.25, 0.3217], ["Ta", "2e", 0.3611, 0.25, 0.0346], ["Ta", "2e", 0.5003, 0.25, 0.7447], ["Ta", "2e", 0.7845, 0.25, 0.1794], ["Nb", "2e", 0.0664, 0.25, 0.6099], ["Nb", "2e", 0.6414, 0.25, 0.4614], ["Nb", "2e", 0.931, 0.25, 0.8998]], "relaxed_in": "r²SCAN", "before_relaxation": {"source": "a calculated one from the Alexandria database", "space_group": "P2_1/m", "cell": {"a": 7.175, "b": 4.695, "c": 8.111, "beta": 112.24}, "sites": [["Ti", "2e", 0.2176, 0.25, 0.3231], ["Ta", "2e", 0.3604, 0.25, 0.0352], ["Ta", "2e", 0.4999, 0.25, 0.7455], ["Ta", "2e", 0.7862, 0.25, 0.1792], ["Nb", "2e", 0.0664, 0.25, 0.6091], ["Nb", "2e", 0.6399, 0.25, 0.4608], ["Nb", "2e", 0.931, 0.25, 0.8985]]}}, "values": {"formation_energy_eV_per_atom": 0.024, "energy_above_hull_meV_per_atom": 29, "cohesive_energy_eV_per_atom": 6.81, "band_gap_eV": 0.0, "states_at_fermi_level_per_eV_per_atom": 1.46, "unenhanced_sommerfeld_coefficient_mJ_per_K2_per_mol_of_atoms": 3.43, "density_g_per_cm3": 11.53, "volume_Å3_per_atom": 17.89, "magnetic_order": "none", "formation_energy_with_spin_orbit_eV_per_atom": 0.021, "band_gap_with_spin_orbit_eV": 0.0, "states_at_fermi_level_with_spin_orbit_per_eV_per_atom": 1.45, "dimensions_of_bonding": 3, "is_polar": false, "nearest_neighbours_Å": {"Nb–Nb": 2.8, "Ta–Nb": 2.82, "Ta–Ta": 2.82, "Ti–Nb": 2.83}, "neighbours": {"Ti": "9 Nb at 2.83 to 3.27 Å and 5 Ta (2 at 2.87 to 2.88 and 3 at 3.25 to 3.27 Å)", "Ta1": "8 Ta (6 at 2.82 to 2.87 and 2 at 3.25 Å), 5 Nb (1 at 2.87 and 4 at 3.27 to 3.31 Å) and 1 Ti at 2.87 Å", "Ta2": "5 Nb at 2.82 to 2.89 Å, 6 Ta (3 at 2.87, 2 at 3.31 and 1 at 3.33 Å) and 3 Ti (1 at 3.25 and 2 at 3.27 Å)", "Ta3": "7 Nb (4 at 2.82 to 2.85 and 3 at 3.30 to 3.32 Å), 6 Ta (3 at 2.82 to 2.85 and 3 at 3.31 to 3.33 Å) and 1 Ti at 2.88 Å", "Nb1": "6 Nb (4 at 2.83 to 2.87 and 2 at 3.33 Å), 5 Ta (3 at 2.85 to 2.89 and 2 at 3.29 to 3.30 Å) and 3 Ti (1 at 2.91 and 2 at 3.27 Å)", "Nb2": "5 Ta (2 at 2.82, 2 at 2.83 and 1 at 3.27 Å), 3 Ti (1 at 2.83 and 2 at 2.86 Å) and 6 Nb (1 at 2.83 and 5 at 3.30 to 3.37 Å)", "Nb3": "4 Nb (2 at 2.80, 1 at 2.85 and 1 at 3.37 Å), 7 Ta (3 at 2.82 to 2.87 and 4 at 3.31 to 3.32 Å) and 3 Ti (2 at 2.88 and 1 at 3.25 Å)"}, "lowest_mixture_of_other_formulas": [{"formula": "Ta2Nb3", "space_group": "C2/m", "share_of_atoms": 0.714, "formation_energy_eV_per_atom": -0.005, "structure_is_by_analogy": true}, {"formula": "Ta", "space_group": "P-42_1m", "share_of_atoms": 0.143, "formation_energy_eV_per_atom": -0.01, "lies_below_the_elements_reference": true, "structure_is_from": "the Materials Project"}, {"formula": "Ti", "share_of_atoms": 0.143}], "energy_above_that_mixture_meV_per_atom": 29}, "notes_on_the_results": {"notes": ["The relaxed crystal is itself among the listed phases, one from Alexandria.", "No lower state came from starting with parallel or opposed spins. The first, coarse run had moments, which died in the relaxation."]}, "run_times": {"relaxation_and_ground_state": ["The learned potential PET-MAD, first guess at the structure, which DFT may not use (14 atoms): 14 s on 4 vCPUs (AMD EPYC).", "r²SCAN single point (14 atoms, 36 k-points, spin-polarised): 3 s on one H100 GPU.", "r²SCAN single point, 7 runs (spin-polarised, light settings): from 8 s (14 atoms, 140 k-points) to 41 s (28 atoms, 64 k-points) on 16 vCPUs, summing to 2.6 min.", "r²SCAN single point, 12 runs: from 15 s (14 atoms, 140 k-points, light settings) to 4.7 min (28 atoms, 70 k-points, spin-polarised, light settings) on 4 vCPUs, summing to 14 min.", "r²SCAN relaxation, 2 runs (14 atoms, 160 k-points, spin-polarised, 7 steps): 49 s to 2.2 min each on 16 vCPUs.", "r²SCAN relaxation (14 atoms, 378 k-points, 5 steps): 4 s on one H100 GPU.", "r²SCAN single point with band energies (14 atoms, 200 k-points, bands at 265 k-points): 18 s on 16 vCPUs (AMD EPYC).", "r²SCAN single point with density of states (14 atoms, 80 k-points, 640-point k-mesh for the density of states): 11 s on 16 vCPUs (AMD EPYC).", "r²SCAN+SOC single point with density of states (14 atoms, 80 k-points, 640-point k-mesh for the density of states): 49 s on 16 vCPUs (AMD EPYC).", "Together these used 2.8 vCPU-hours and 8 s of an H100."]}}